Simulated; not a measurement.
{"formula": "NbIrZn", "space_group": "Cmcm", "property": "orbital make-up of the electronic states", "method": {"name": "r²SCAN, with Löwdin's projections of the states", "program": "our DFT code", "known_error": "In our tests on 61 crystals, our DFT code and VASP agreed within 0.05 eV on a centre and 1 point on a share nine times in ten, but another choice of orbitals often changes a share by 10 to 60% of itself, and typically moves a centre by 0.1 eV, or by 0.3 for an early metal's d and 0.7 for a metal's p."}, "notes": ["Our DFT code projects the states on free atoms' orbitals, made orthogonal by Löwdin's method, and our own script averages over energy, so counts and shares are approximate.", "A shell's centre is the mean energy of the middle 80% of its filled states, over all its element's atoms, and its marks are the means around their 10% and 90% points. Its count includes its share of the bonds, so a formally empty shell has one too.", "In our tests against measurement (in arXiv:1505.05245 and arXiv:2007.11150), r²SCAN put the d states of Zn and Cd 1.6 to 3.2 eV too high.", "Energies are from the Fermi level, and states are counted down to −12 eV, or −17 for Nb 4d and Zn 3d. A shell may have gaps between its marks, so its centre is a mean and needn't be a level. Weight in a distant band can pull a mark far out, and the centre too.", "Densities of states are of both spins, and are converged to about 5%, except beside narrow peaks and in dips. Those at the Fermi level are averaged over about 0.1 eV, so beside a steep edge they take in its tail.", "The rest of the states lies in shells that aren't named, such as most elements' outer s, or in no orbital, as between the atoms. Most metals' empty p shells aren't projected on, so their neighbours' counts and shares take in part of that weight.", "These states are calculated without spin–orbit coupling, which would split Ir 5d."], "values": {"filled_shells": {"Nb 4d": {"electrons_per_atom": 4.3, "centre_eV": -3.04, "lower_mark_eV": -5.9, "upper_mark_eV": -0.6}, "Ir 5d": {"electrons_per_atom": 8.0, "centre_eV": -3.62, "lower_mark_eV": -5.5, "upper_mark_eV": -1.9}, "Zn 3d": {"electrons_per_atom": 9.9, "centre_eV": -7.68, "lower_mark_eV": -8.1, "upper_mark_eV": -6.9}}, "states_at_the_fermi_level_per_eV_per_atom": 0.46, "mean_states_per_eV_per_atom_in_ranges_from_the_fermi_level": {"−1.5 to 0 eV": 0.45, "−0.3 to 0 eV": 0.49, "0 to 0.3 eV": 0.43, "0 to 1.5 eV": 0.76}, "shares_at_the_fermi_level_percent": {"Nb 4d": 53, "Ir 5d": 24, "Zn 3d": 1, "the rest": 22}, "states_at_the_fermi_level_per_eV_per_atom_of_its_element": {"Nb 4d": 0.74, "Ir 5d": 0.34, "Zn 3d": 0.011}}, "structure": {"cell": {"a": 4.245, "b": 8.701, "c": 5.113}, "sites": [["Nb", "4c", 0, 0.2898, 0.25], ["Ir", "4c", 0, 0.6116, 0.25], ["Zn", "4a", 0, 0, 0]], "relaxed_in": "r²SCAN", "starting_structure": "a calculated one from the Alexandria database"}, "ground_state": {"method": "r²SCAN", "program": "our DFT code", "energy_above_hull_meV_per_atom": 0, "magnetic_order": "none"}, "notes_on_the_results": {"notes": ["Within 1.5 eV of the Fermi level the density of states, per eV and atom and averaged over about 0.1 eV, is highest (1.49) at +1.35 eV. Within 1.5 eV of the Fermi level it is lowest (0.38) at −1.45 eV."]}, "run_times": {"this_property": ["Our DFT code, r²SCAN single point with density of states (6 atoms, 567 k-points, 3,757-point k-mesh for the density of states): 16 s on 16 vCPUs (AMD EPYC)."]}}